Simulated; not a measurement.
{"material": "amorphous SiO₂/largely crystalline HfO₂ with an oxide layer of Ga", "family": "dipole layers between amorphous silica and largely crystalline hafnia", "design": {"dopant": "Ga", "codopant": null, "share": 50}, "added_cations_1e14_per_cm2": {"Ga": 7.26}, "method": "Learned potentials made this structure. NEP89 quenched the two films, and PET-MAD relaxed them, and then, with every mass set to 25 u, melted the middle of the stack at 5000 K, held it at 3200 K for 4.5 ps, cooled it to 1400 K in 9 ps and then to 100 K, and relaxed it. r²SCAN at 500 eV (PAW, Γ point, dipole correction) then relaxed it for up to 12 steps, towards 0.12 eV/Å. Atoms tagged 0 stayed where the potentials put them, and those tagged 2 moved as one body. The undoped stacks' and crystalline oxides' values were calculated beforehand in the DFT code, with the same PAW files. A threshold shift is the vacuum step of a blank, which is the same stack with a layer of HfO₂, less this stack's.", "check_against_measurements": "This method missed its check: for six elements, differences between mean shifts were 0.32 V off, where 0.25 was allowed and predicting no change gives 0.44. That supports a large change's direction, and not its size. The other quantities are unchecked. No measured shift was compared for Ga.", "limits": "There is no silicon channel, gate metal or fixed charge, and the layer was put at the interface by hand. The potentials have no explicit long-range electrostatics. PET-MAD's energies favour large dipoles more than r²SCAN's do, so it probably exaggerates differences between layers. The slab's free faces can set its gap. The melt's height is fixed by an assumed volume for each oxide, which the added thickness mostly repeats.", "note": "This is one small glass. Its step scatters from glass to glass by 0.6 to 1.2 V, depending on the layer, so only the mean of many is a prediction. A state's shares are as the DFT code divides it among the atoms, and another division would give other shares.", "zero_of_the_shifts": "The blank only adds HfO₂ to HfO₂, which should shift nothing, yet its vacuum step lies 0.26 ± 0.05 V from that of the stack with no layer, for an unknown cause. So the zero of these shifts is unsure by about that much, and those from the blank were mostly more negative than the measured ones.", "threshold_shift_of_all_cells_V": {"mean": 0.137, "standard_error": 0.067, "cells": 128, "mean_from_the_stack_with_no_layer": 0.402}, "r2SCAN": {"vacuum_step_hafnia_less_silica_eV": -1.697, "slab_gap_eV": 4.024, "highest_filled_state_shares": {"O": 0.96, "Si": 0.02, "Hf": 0.01, "Ga": 0.01}, "lowest_empty_state_shares": {"O": 0.55, "Si": 0.02, "Hf": 0.15, "Ga": 0.29}, "threshold_shift_V": -0.132, "largest_force_left_eV_per_angstrom": 0.212, "dopants": {"Ga": {"effective_coordination_number": 4.02, "oxygen_bond_angstrom": 1.852, "share_of_its_oxygens_on_Si": 0.42, "share_of_its_oxygens_on_Hf": 0.5}}, "Si_O_Si_bridges": 40, "oxygens_on_one_Si": 17, "O_O_bonds": 0}, "structure_from_the_learned_potentials": {"cell_angstrom": [10.5, 10.5, 28.0], "elements": "O O Si O O Si O O O O Si Si O Si O O Si Si Si O Si O O O Si Si O O O O Si Si O O O O Si O O O O O Si O Si Si O Si O O O O Si O O O O O O O O Si O Si Si Si O O Si O O O O O Hf O O O O O O Hf Hf Hf Hf O Hf Hf O O O O O O O Hf O Hf O O O O O O Hf O Hf Hf O O Hf O Hf O O O O O Hf Hf Hf O O Hf O O O Hf O O O Hf Hf O O Hf O O O O Hf Hf O O Ga Ga O O Ga O O O Ga O O Ga O Ga Ga O O O O Ga", "tags": "10011100110111100111001010010100011010000001010000110001011001111111010121122121211112211111222221211221122211222122111111112222111221221211222211111111111111111111", "positions_angstrom": [[4.614, 1.871, 15.315], [4.109, 6.675, 7.141], [1.584, 4.051, 7.665], [0.838, 8.864, 10.267], [7.425, 5.58, 10.76], [0.955, 4.428, 10.686], [2.352, 7.379, 5.388], [8.678, 5.124, 7.282], [4.865, 1.053, 9.955], [8.258, 3.713, 9.223], [1.629, 8.667, 6.109], [8.732, 5.828, 11.712], [4.101, 6.412, 12.578], [2.101, 8.424, 9.356], [9.829, 1.003, 14.265], [1.655, 8.47, 7.735], [7.398, 9.168, 8.198], [4.396, 5.577, 13.963], [8.58, 0.242, 10.573], [5.355, 1.794, 12.372], [3.836, 0.393, 5.966], [2.869, 3.189, 7.197], [2.031, 0.877, 14.622], [0.127, 3.354, 7.5], [0.853, 1.558, 13.778], [7.943, 5.652, 5.918], [7.91, 9.407, 5.098], [2.723, 7.092, 10.171], [6.96, 10.434, 7.277], [5.225, 6.395, 15.128], [5.672, 6.67, 7.561], [6.789, 10.482, 5.657], [5.194, 10.15, 5.416], [2.168, 1.189, 9.716], [6.564, 7.792, 17.243], [5.534, 3.272, 6.323], [2.722, 6.458, 11.683], [0.074, 8.82, 5.621], [6.182, 8.06, 8.257], [6.534, 6.389, 6.23], [7.602, 4.289, 5.045], [2.514, 9.981, 5.714], [3.943, 3.288, 5.967], [3.366, 9.436, 9.443], [9.007, 8.393, 5.823], [7.143, 8.892, 15.836], [3.984, 0.674, 7.572], [2.973, 6.073, 6.135], [8.116, 2.613, 6.948], [3.692, 1.853, 5.212], [0.575, 2.918, 10.946], [1.592, 4.507, 9.209], [9.042, 3.619, 7.796], [3.614, 4.779, 5.313], [7.008, 1.477, 5.012], [5.91, 3.437, 10.289], [8.846, 6.849, 5.271], [0.763, 3.139, 14.092], [10.094, 5.234, 11.004], [8.65, 8.45, 7.422], [5.913, 5.393, 8.529], [3.576, 0.508, 9.151], [9.075, 9.959, 11.891], [0.859, 1.37, 10.687], [5.898, 1.913, 10.856], [6.878, 4.565, 9.63], [1.626, 7.277, 12.589], [9.972, 0.856, 9.981], [7.038, 2.917, 5.782], [7.884, 9.641, 9.628], [1.665, 5.462, 6.886], [5.536, 9.445, 15.724], [0.467, 6.002, 22.981], [6.86, 4.788, 16.618], [2.848, 4.045, 18.728], [8.107, 7.743, 20.973], [5.387, 0.748, 21.168], [6.754, 6.035, 18.949], [8.151, 2.491, 22.927], [3.934, 9.547, 19.409], [0.462, 2.502, 22.986], [5.251, 9.474, 17.862], [2.689, 7.59, 18.944], [7.164, 5.661, 14.756], [5.307, 6.083, 17.531], [0.46, 9.505, 22.988], [6.859, 4.243, 22.554], [8.045, 7.891, 18.779], [9.248, 9.664, 19.31], [0.77, 6.093, 15.527], [4.044, 7.724, 17.509], [9.59, 4.452, 17.4], [8.107, 4.24, 20.969], [8.151, 9.488, 22.933], [5.386, 4.248, 21.164], [1.609, 7.753, 22.559], [0.136, 0.75, 21.17], [2.485, 0.683, 18.895], [2.857, 7.759, 20.972], [3.51, 0.152, 17.208], [1.043, 0.914, 12.26], [8.107, 0.74, 20.974], [5.386, 7.751, 21.166], [9.252, 2.513, 19.341], [5.765, 2.774, 16.9], [0.134, 7.752, 21.172], [4.271, 2.498, 21.454], [6.858, 7.743, 22.557], [6.706, 9.487, 19.272], [7.078, 2.599, 15.107], [1.607, 0.753, 22.562], [8.156, 5.987, 22.928], [9.522, 2.497, 21.456], [6.076, 0.852, 17.57], [5.71, 2.496, 22.981], [2.902, 9.504, 22.932], [4.372, 4.225, 17.298], [3.922, 2.352, 19.192], [8.068, 4.464, 18.839], [3.582, 10.384, 15.287], [0.041, 2.568, 17.739], [1.45, 2.522, 19.177], [2.654, 8.661, 15.09], [7.767, 0.792, 18.756], [2.858, 4.251, 20.968], [2.908, 6.003, 22.923], [2.905, 2.506, 22.93], [9.524, 5.997, 21.455], [2.172, 4.939, 11.623], [9.837, 7.77, 17.45], [4.028, 5.866, 19.288], [9.52, 9.5, 21.459], [6.856, 0.743, 22.559], [6.834, 2.864, 18.64], [5.714, 5.996, 22.978], [4.274, 6.0, 21.45], [9.259, 6.134, 19.35], [0.136, 4.248, 21.17], [1.6, 5.965, 18.442], [1.508, 9.191, 18.875], [1.612, 4.25, 22.557], [4.27, 9.5, 21.457], [5.709, 9.496, 22.985], [2.857, 0.757, 20.975], [10.458, 9.48, 17.899], [5.58, 2.599, 13.923], [5.623, 4.475, 13.708], [8.095, 9.565, 17.065], [1.544, 4.358, 15.201], [7.688, 10.123, 14.68], [7.678, 7.573, 14.999], [7.431, 1.345, 10.858], [0.08, 8.269, 11.811], [8.818, 1.586, 17.062], [0.751, 0.637, 17.547], [9.154, 9.802, 13.664], [9.016, 7.39, 11.787], [8.311, 1.281, 15.362], [0.078, 6.065, 17.388], [0.006, 8.655, 13.742], [3.094, 4.894, 14.503], [8.355, 5.269, 13.214], [1.646, 3.648, 16.926], [1.346, 7.59, 14.483]]}, "structure_after_r2SCAN": {"cell_angstrom": [10.5, 10.5, 28.0], "elements": "O O Si O O Si O O O O Si Si O Si O O Si Si Si O Si O O O Si Si O O O O Si Si O O O O Si O O O O O Si O Si Si O Si O O O O Si O O O O O O O O Si O Si Si Si O O Si O O O O O Hf O O O O O O Hf Hf Hf Hf O Hf Hf O O O O O O O Hf O Hf O O O O O O Hf O Hf Hf O O Hf O Hf O O O O O Hf Hf Hf O O Hf O O O Hf O O O Hf Hf O O Hf O O O O Hf Hf O O Ga Ga O O Ga O O O Ga O O Ga O Ga Ga O O O O Ga", "tags": "10011100110111100111001010010100011010000001010000110001011001111111010121122121211112211111222221211221122211222122111111112222111221221211222211111111111111111111", "positions_angstrom": [[4.659, 2.232, 15.134], [4.109, 6.675, 7.141], [1.584, 4.051, 7.665], [0.842, 9.04, 10.193], [7.472, 5.653, 10.688], [0.986, 4.532, 10.624], [2.352, 7.379, 5.388], [8.678, 5.124, 7.282], [4.832, 1.138, 9.952], [8.258, 3.716, 9.22], [1.629, 8.667, 6.109], [8.802, 5.973, 11.572], [4.123, 6.661, 12.363], [2.088, 8.521, 9.318], [9.922, 1.326, 14.092], [1.655, 8.47, 7.735], [7.398, 9.168, 8.198], [4.494, 5.835, 13.725], [8.582, 0.349, 10.459], [5.346, 1.895, 12.365], [3.836, 0.393, 5.966], [2.869, 3.189, 7.197], [2.143, 1.262, 14.35], [0.127, 3.354, 7.5], [0.914, 1.866, 13.533], [7.943, 5.652, 5.918], [7.91, 9.407, 5.098], [2.664, 7.149, 10.035], [6.96, 10.434, 7.277], [5.302, 6.67, 14.885], [5.672, 6.67, 7.561], [6.789, 10.482, 5.657], [5.194, 10.15, 5.416], [2.142, 1.311, 9.578], [6.636, 8.145, 16.876], [5.534, 3.272, 6.323], [2.704, 6.582, 11.555], [0.074, 8.82, 5.621], [6.182, 8.06, 8.257], [6.534, 6.389, 6.23], [7.602, 4.289, 5.045], [2.514, 9.981, 5.714], [3.943, 3.288, 5.967], [3.354, 9.522, 9.469], [9.007, 8.393, 5.823], [7.212, 9.21, 15.463], [3.984, 0.674, 7.572], [2.973, 6.073, 6.135], [8.116, 2.613, 6.948], [3.692, 1.853, 5.212], [0.501, 3.039, 10.82], [1.686, 4.532, 9.184], [9.042, 3.619, 7.796], [3.614, 4.779, 5.313], [7.008, 1.477, 5.012], [5.918, 3.507, 10.312], [8.846, 6.849, 5.271], [0.804, 3.458, 13.764], [10.165, 5.411, 10.862], [8.65, 8.45, 7.422], [5.913, 5.393, 8.529], [3.562, 0.581, 9.134], [9.185, 10.113, 11.755], [0.818, 1.497, 10.517], [5.884, 1.978, 10.841], [6.896, 4.597, 9.616], [1.605, 7.418, 12.428], [9.927, 1.002, 9.794], [7.038, 2.917, 5.782], [7.881, 9.684, 9.609], [1.665, 5.462, 6.886], [5.619, 9.784, 15.361], [0.566, 6.381, 22.577], [6.987, 5.194, 16.43], [2.855, 4.466, 18.308], [8.206, 8.122, 20.568], [5.486, 1.127, 20.763], [6.838, 6.44, 18.652], [8.251, 2.871, 22.522], [3.999, 9.904, 19.021], [0.561, 2.881, 22.582], [5.336, 9.791, 17.495], [2.755, 7.955, 18.556], [7.266, 5.921, 14.533], [5.386, 6.466, 17.201], [0.559, 9.884, 22.583], [6.958, 4.622, 22.15], [8.126, 8.246, 18.386], [9.349, 10.038, 18.917], [0.913, 6.401, 15.264], [4.097, 8.081, 17.128], [9.665, 4.77, 16.98], [8.206, 4.62, 20.564], [8.251, 9.867, 22.528], [5.486, 4.627, 20.76], [1.708, 8.132, 22.154], [0.236, 1.129, 20.766], [2.548, 0.99, 18.458], [2.956, 8.138, 20.567], [3.585, 0.434, 16.813], [1.054, 1.066, 12.084], [8.206, 1.119, 20.57], [5.486, 8.13, 20.762], [9.365, 2.908, 18.967], [5.531, 3.01, 16.866], [0.234, 8.132, 20.767], [4.37, 2.878, 21.049], [6.957, 8.123, 22.152], [6.796, 9.802, 18.915], [7.143, 3.001, 14.9], [1.706, 1.132, 22.157], [8.256, 6.366, 22.523], [9.622, 2.876, 21.051], [6.164, 1.134, 17.265], [5.81, 2.875, 22.577], [3.002, 9.883, 22.527], [4.368, 4.703, 16.935], [4.086, 2.699, 18.506], [8.103, 4.829, 18.388], [3.711, 10.727, 14.889], [0.117, 2.899, 17.382], [1.585, 2.856, 18.802], [2.779, 9.014, 14.708], [7.853, 1.133, 18.414], [2.957, 4.63, 20.564], [3.007, 6.382, 22.518], [3.004, 2.885, 22.525], [9.624, 6.376, 21.05], [2.198, 5.043, 11.574], [9.936, 8.117, 17.067], [4.098, 6.268, 18.93], [9.62, 9.879, 21.054], [6.955, 1.122, 22.154], [6.913, 3.181, 18.358], [5.813, 6.376, 22.574], [4.374, 6.379, 21.045], [9.377, 6.465, 18.91], [0.236, 4.627, 20.766], [1.67, 6.297, 18.103], [1.568, 9.542, 18.451], [1.711, 4.629, 22.152], [4.369, 9.879, 21.052], [5.808, 9.875, 22.58], [2.957, 1.136, 20.57], [10.506, 9.843, 17.47], [5.67, 2.942, 13.767], [5.751, 4.791, 13.417], [8.194, 9.864, 16.693], [1.613, 4.675, 14.852], [7.738, 10.483, 14.362], [7.728, 7.876, 14.644], [7.406, 1.396, 10.818], [0.034, 8.449, 11.694], [8.905, 1.886, 16.762], [0.843, 0.985, 17.148], [9.302, 10.131, 13.528], [9.0, 7.545, 11.599], [8.307, 1.647, 15.08], [0.119, 6.392, 17.081], [0.048, 8.885, 13.608], [3.247, 5.051, 14.257], [8.527, 5.427, 13.094], [1.714, 3.987, 16.579], [1.457, 7.894, 14.26]]}, "run_times": ["melt and quench of 2 cells with the learned potential PET-MAD, 64 runs (164 atoms): 2,658 to 6,344 s each on 4 vCPUs (AMD EPYC, Intel Xeon).", "r²SCAN relaxation, 128 runs (164 atoms): 89 to 1,094 s each on 16 vCPUs (AMD EPYC, Intel Xeon).", "HSE06 single point, 4 runs (164 atoms): 358 to 728 s each on 16 vCPUs (AMD EPYC, Intel Xeon)."]}